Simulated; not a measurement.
{"step": "Ni(CH2CHCH2)(Cp)* → Ni(Cp)* + CH2CHCH2*", "covered_by": "N(CH3)2*, 3 in the cell, or 2.6 a nm²", "abbreviations": {"Cp": "cyclopentadienyl, C5H5"}, "face": "NiSi₂(111)", "about": "Part of a network of reactions for the thermal atomic layer deposition of NiSi2 on itself. The slab was cut from the crystal at rev-vdW-DF2's lattice (a = 5.437 Å), and is 10.9 Å thick, with its lowest 50% of atoms held and Si outermost. In rev-vdW-DF2 it had the lowest surface energy of 18 endings of 9 low-index faces that aren't polar, each in its smallest cell, at chemical potentials midway between those of the film's equilibria with its two neighbouring solids. In rev-vdW-DF2's tests of this slab with Cl, CO and an adatom, a finer k-mesh than the energies' moved an energy of adsorption by up to 0.02 eV (2.5%), a wider cell (where the site was the same) by 0.009 eV (1.1%), and more held layers by 0.01 eV (1.2%), where the percentages are of those energies' mean size.", "method": "Plane-wave PAW DFT in our DFT code. rev-vdW-DF2 made the structures and vibrations, from starts that learned potentials proposed, and r²SCAN+rVV10, optB88-vdW and RPBE are single points on those structures. optB88-vdW is close kin to rev-vdW-DF2, so their agreement shows little. RPBE has no dispersion, so it binds large fragments too weakly, to the slab and to each other. A star marks what is adsorbed. Energies are electronic, with no zero-point energy unless they say so. PET-MAD ran with D3 dispersion. The slab is Ni36Si72, with its lowest 54 atoms held, in a cell of 1.15 nm² by 30 Å, with a dipole correction. Its k-mesh is 2×2 shifted for structures and 3×3 shifted for energies, which are extrapolated from a Gaussian smearing of 0.2 eV. Each energy had a search for lower electronic states. rev-vdW-DF2's also tested for a magnet, and the other methods have spin only where it found one. In a bond or a structure the slab's atoms are marked (s) and the layer's (l), and z is from the slab's highest atom under the layer alone. Atoms count as bonded within 1.22 times the sum of their covalent radii plus 0.1 Å, and hollows of different stacking aren't told apart. Wavenumbers are with the slab held still, so by the reduced mass the stretch of a bond to one of its atoms is too low, by up to about half where that atom is much the lighter. The layer is held still too, so the stretch of a heavy atom's bond to one of its light atoms can be several times too low. The layer's copies are spectators, and whatever the equation names is added to them. Every structure has that same count, which stay whole on the slab but are arranged anew, and its energy is taken against the layer alone, as its own search arranged it, which needn't be the lowest way. What is added can squeeze the spectators into the rest of a small cell, which can cost more than on a wide face at this coverage. Only a metal atom that is added, bare or in a complex, may bond to spectators, and not if one of its ligands is their like. Any other bond to one counts as another species, and so as another step. Whether such a layer would form, or last at a process's temperature, isn't tested here. Each reactant and product is at its lowest found, in a cell of its own with the whole layer. But Ni(CH2CHCH2)(Cp)* was sought by landing the free molecule, so a lower form may lie behind a barrier. A path may pass through such a form, and the values still count from the given one.", "the_layer_alone_in_rev-vdW-DF2": {"copies_by_their_bonds": {"N to 1 Si": 3}}, "search": "The learned potential PET-MAD began 32 scans, tried tops in 176 further arrangements of the spectators, and refined the lowest. DFT tried 3 of its lowest paths, and a lower one may exist. Moves between sites, of the spectators too, are taken to be faster than the step.", "known_errors": ["Against 15 barriers of small molecules on Ru, Rh, Ir and NiAl, derived from measurements (three are those of functionals that match molecular beams, one of them RPBE), the mean absolute error was 0.41 eV (46% of the mean size) in rev-vdW-DF2, 0.50 (55%) in r²SCAN+rVV10, 0.35 (39%) in optB88-vdW and 0.16 (18%) in RPBE. On average rev-vdW-DF2 put the 7 from the gas 0.56 eV (77%) too low, the 5 splittings on the surface 0.29 eV (31%) too low and the 3 recombinations 0.28 eV (22%) too high. In rev-vdW-DF2, 29 differences between them of over 0.2 eV (0.87 on average) were 58% off, and 86% had the right sign. So rev-vdW-DF2 missed our pass mark (0.2 eV and 25%, with differences under 50% off and 85% right in sign). RPBE met it. Trends between faces are barely tested. No measured case had a halogen, a precursor or a large ligand, or was on Mo or a silicide.", "In all 26 whole reactions that were checked against tabulated enthalpies (of metal halides, carbonyls and RuO₄), all four methods put the way from the gaseous precursor to the film too far uphill, by a mean 1.6 to 1.9 eV a molecule (47% to 57% of the mean size). Their spread doesn't show this error, and how it's shared among the steps is unknown.", "That check is of clean faces. Among spectators only two values were checked, water's binding among O on Ru and CO's barrier to burning among O on Rh (with 0.44 of a layer, against the measured 0.5), and the mean absolute error was 0.18 eV (20% of the mean size) in rev-vdW-DF2, 0.33 (37%) in r²SCAN+rVV10, 0.18 (21%) in optB88-vdW and 0.27 (30%) in RPBE. These are too few for a pass.", "A lower arrangement may exist. A fragment that is no step's reactant has seldom had such a start.", "Of 161 random states and tops on covered faces, a search twice as long from another seed found one lower by over 0.1 eV for 29 (18%), by 1.12 eV at most, and only a higher one for 25. It found one for 1 of the 2 that had none.", "In 14 random cases with no spin in the narrower cells, VASP's r²SCAN+rVV10 gave the saddles' heights over their two ends within 0.008 eV of this program's on average (1.0% of their mean size), and 0.04 eV at worst."], "outcome": "The top is a saddle that was converged on DFT's forces, with a negative curvature along its mode. DFT relaxations from its two sides gave the structures before and after it. Those could stop at 0.05 eV/Å, so either may be a shelf and no true minimum.", "top_above_the_reactants_eV": {"covered": {"rev-vdW-DF2": 0.34, "r²SCAN+rVV10": 0.44, "optB88-vdW": 0.27, "RPBE": 0.31, "range": "0.17 eV, 50% of their mean size (0.17 eV without RPBE)"}, "clean": {"rev-vdW-DF2": 0.31, "r²SCAN+rVV10": 0.43, "optB88-vdW": 0.25, "RPBE": 0.27}}, "top_above_the_free_molecule_eV": {"covered": {"rev-vdW-DF2": -0.93, "r²SCAN+rVV10": -1.01, "optB88-vdW": -1.22, "RPBE": 1.1, "range": "2.32 eV, 218% of their mean size (0.29 eV without RPBE)", "signs": "differ, but only by RPBE's"}, "clean": {"rev-vdW-DF2": -1.41, "r²SCAN+rVV10": -1.51, "optB88-vdW": -1.59, "RPBE": -0.18}}, "rise_of_the_top_from_the_clean_face_eV": {"rev-vdW-DF2": 0.48, "r²SCAN+rVV10": 0.5, "optB88-vdW": 0.37, "RPBE": 1.29, "range": "0.92 eV, 139% of their mean size (0.13 eV without RPBE)", "signs": "agree"}, "entrance": "PET-MAD pressed the molecule through the layer onto the slab and lifted it off in several ways, and DFT relaxed only the highest point of the lowest one or two, with the height of its centre held and springs that keep its bonds from stretching far, which can raise it. A point whose layer then moved by over 0.8 Å is passed over, so the easiest way in may be lower. It lay 6.3 Å from the slab, and at -0.15 eV against the free molecule in rev-vdW-DF2. So no clear barrier over the gas was seen, but the potential may hide one further in. The layer moved by up to 0.5 Å in that relaxation, so a point further in may lie higher.", "rates": {"about": "By transition-state theory, at kT/h over the highest in free energy of the top and the two sides, with no tunnelling, diffusion or count of equivalent paths. Where two fragments meet, a constant is per site, and is to be multiplied by both coverages. The adsorbate's atoms vibrate harmonically on a rigid slab, with imaginary modes and those under 50 cm⁻¹ raised to that, which understates the entropy of what is loosely bound. They leave out the layer's own vibrations and the entropy of its arrangements. The products apart have no energy here, so no rise to them is counted.", "°C": [200, 300, 400], "forward": {"rev-vdW-DF2_zero_point_change_to_the_top_eV": -0.04, "rev-vdW-DF2_prefactor_over_the_top_at_300_°C_per_s": "2.4e+13", "log10_rate_constant_per_s": {"rev-vdW-DF2": [10.2, 10.8, 11.2], "r²SCAN+rVV10": [9.1, 9.9, 10.5], "optB88-vdW": [10.9, 11.4, 11.8], "RPBE": [10.4, 11.0, 11.4], "range": [1.8, 1.5, 1.3], "range_without_RPBE": [1.8, 1.5, 1.3]}}, "from_the_gas": {"about": "Of an ideal gas that is trapped at every collision, and then either leaves or takes this step, on 15 sites a nm². It assumes a free way to where the path begins, which may be a ready hole in the layer, so the real chance may be orders of magnitude lower.", "collisions_per_site_and_s_at_10_Pa": [6300.0, 5700.0, 5300.0], "log10_chance_per_collision_if_the_way_in_is_free": {"rev-vdW-DF2": [0.0, 0.0, 0.0], "r²SCAN+rVV10": [0.0, 0.0, 0.0], "optB88-vdW": [0.0, 0.0, 0.0], "RPBE": [-17.2, -15.0, -13.4], "range": [17.2, 15.0, 13.4], "range_without_RPBE": [0.0, 0.0, 0.0]}}}, "in_rev-vdW-DF2": {"apart": {"Ni(CH2CHCH2)(Cp)*": "Ni to 1 Si; C to 1 Si"}, "along_the_path": {"before": {"eV_against_the_top_on_the_structures_mesh": -0.21, "parting_Ni1–C2_Å": 2.24, "bonded": "Ni to 1 Ni and 2 Si; C to 1 Si"}, "top": {"eV_against_the_top_on_the_structures_mesh": 0.0, "parting_Ni1–C2_Å": 3.07, "bonded": "Ni to 1 Ni and 2 Si; C to 1 Si"}, "after": {"eV_against_the_top_on_the_structures_mesh": -0.24, "parting_Ni1–C2_Å": 3.69, "bonded": "Ni to 1 Ni and 2 Si; C to 1 Si"}}, "at_the_top": {"bonds_to_the_slab_Å": {"Ni1–Si(s)": [2.31, 2.34], "Ni1–Ni(s)": [2.56], "C7–Si(s)": [1.91]}, "own_bonds_Å": {"C2–C5": 1.34, "C5–C7": 1.49, "Ni1–C12": 2.08, "C10–C12": 1.44, "Ni1–C14": 2.06, "C12–C14": 1.44, "C14–C16": 1.43, "C10–C18": 1.4, "C16–C18": 1.41}, "bader_charge_e": -0.85, "bader_charges_e": {"Ni1": 0.13, "C2": -0.07, "C5": -0.03, "C7": -0.64, "C10": -0.07, "C12": -0.15, "C14": -0.14, "C16": -0.07, "C18": -0.04}, "work_function_eV": {"the_layer_alone": 3.94, "with_it": 4.0}, "wavenumbers_cm-1": "67i 66 73 85 97 104 137 145 161 170 171 197 225 373 404 524 571 576 585 718 730 751 796 801 810 858 872 883 919 968 984 1001 1011 1038 1045 1109 1123 1197 1242 1286 1308 1324 1362 1390 1402 1431 1634 2893 2936 3011 3034 3096 3110 3118 3120 3127 3137", "to_the_nearest_spectators_Å": ["H8–H(l) 2.03", "H8–H(l) 2.17", "H13–H(l) 2.27"], "structure_Å": "Ni1 0.00 0.00 1.43; C2 2.81 0.31 2.64; H3 2.76 1.01 3.47; H4 3.01 0.74 1.66; C5 2.64 -1.00 2.82; H6 2.45 -1.37 3.84; C7 2.67 -2.07 1.78; H8 3.52 -2.76 1.96; H9 1.77 -2.70 1.87; C10 -0.67 -0.97 3.81; H11 -0.61 -2.02 4.08; C12 -1.52 -0.42 2.79; H13 -2.39 -0.92 2.36; C14 -1.25 0.99 2.73; H15 -1.84 1.74 2.20; C16 -0.25 1.27 3.70; H17 0.18 2.25 3.89; C18 0.08 0.07 4.37; H19 0.84 -0.03 5.14; Ni(s) 0.90 -0.48 -0.91; Si(s) -1.01 -1.49 -0.01; Si(s) 0.76 1.67 -0.02; Si(s) 2.76 -1.62 -0.08; H(l) 5.07 -2.13 3.10; H(l) 3.05 -4.88 1.96; H(l) -2.96 -3.03 2.97"}}, "notes": ["In RPBE the reactant lies above the free molecule at this structure, so barriers and rates from that state mean little there."], "run_times": ["a search for a fragment's layers with the learned potential PET-MAD (189 atoms): 6,676 s on 16 vCPUs (AMD EPYC).", "anneals by molecular dynamics, and relaxations with a learned potential, and not DFT (135 atoms): 94 s on one shared H100.", "relaxations with a learned potential, and not DFT (135 atoms): 1 s on one shared H100.", "rev-vdW-DF2 relaxation of a slab in our DFT code, 5 runs (135 atoms): 136 to 416 s each on 16 vCPUs (AMD EPYC).", "rev-vdW-DF2 single point on a slab in our DFT code, with a search for lower electronic states, 4 runs (135 to 154 atoms): 29 to 961 s each on 16 vCPUs (AMD EPYC, Intel Xeon).", "a search for a fragment's poses with the learned potential PET-MAD (127 atoms): 819 s on 16 vCPUs (AMD EPYC).", "a search for a step's saddles with the learned potential PET-MAD, 2 runs (127 to 154 atoms): 3,008 to 6,057 s each on 16 vCPUs (AMD EPYC, Intel Xeon).", "a search for a fragment's poses among spectators with the learned potential PET-MAD (154 atoms): 2,046 s on 16 vCPUs (AMD EPYC).", "rev-vdW-DF2 search for a saddle and its ends in our DFT code, with the learned potential PET-MAD choosing the steps (154 atoms): 2,876 s on 16 vCPUs (Intel Xeon).", "r²SCAN+rVV10 single point on a slab in our DFT code, with a search for lower electronic states, 2 runs (135 to 154 atoms): 184 to 216 s each on 16 vCPUs (AMD EPYC).", "optB88-vdW single point on a slab in our DFT code, with a search for lower electronic states, 2 runs (135 to 154 atoms): 165 to 252 s each on 16 vCPUs (Intel Xeon).", "RPBE single point on a slab in our DFT code, with a search for lower electronic states, 2 runs (135 to 154 atoms): 57 to 200 s each on 16 vCPUs (AMD EPYC, Intel Xeon).", "rev-vdW-DF2 force constants of an adsorbate by finite differences in our DFT code, 4 runs (154 atoms): 505 to 909 s each on 16 vCPUs (AMD EPYC, Intel Xeon)."]}